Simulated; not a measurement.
{"formula": "CaMg2(SO4)3", "space_group": "P6_3/m", "property": "dielectric response", "method": {"name": "r²SCAN perturbation theory, at 0 K", "program": "dft", "known_error": "In our tests against measurements, in r²SCAN, electronic permittivities of main-group and closed-shell compounds were typically 4% too high (65 crystals)."}, "notes": ["The indices and the reflectance, at normal incidence, hold well below the gap and above the vibrations, and the polarisability is by Clausius and Mossotti's relation. A single permittivity is a mean over directions, and the single index and the reflectance follow from the mean electronic permittivity. The principal indices are listed lowest first, and the birefringence is their spread.", "Tensors have x along a and y in the plane of a and b, and a Born tensor is that of the atom at its site's listed position, with a row for each direction of the field. An element's sites are numbered in the structure's order.", "The listed frequencies are harmonic, at Γ and transverse, with each degenerate set given once, and a negative one is imaginary. Stability away from Γ wasn't calculated.", "The remaining notes are on the crystal's structure and ground state.", "The gap in r²SCAN is typically 20 to 30% too narrow, by our tests."], "values": {"static_permittivity": null, "electronic_permittivity": 2.44, "ionic_permittivity": null, "refractive_index": 1.56, "principal_refractive_indices": [1.561, 1.561, 1.568], "birefringence": 0.007, "reflectance_below_the_gap": 0.048, "electronic_polarisability_Å3_per_formula_unit": 17.2, "static_permittivity_tensor": null, "electronic_permittivity_tensor": [[2.44, 0, 0], [0, 2.44, 0], [0, 0, 2.46]], "born_charges_e": [{"site": "Ca", "mean": 2.51, "tensor": [[2.35, -0.07, 0], [0.07, 2.35, 0], [0, 0, 2.82]]}, {"site": "Mg", "mean": 2.35, "tensor": [[2.34, -0.18, 0], [0.18, 2.34, 0], [0, 0, 2.36]]}, {"site": "S", "mean": 3.56, "tensor": [[3.65, 0.21, 0], [-0.14, 3.61, 0], [0, 0, 3.42]]}, {"site": "O1", "mean": -1.53, "tensor": [[-1.64, 0.71, 0], [0.78, -1.72, 0], [0, 0, -1.22]]}, {"site": "O2", "mean": -1.56, "tensor": [[-1.27, -0.54, 0], [-0.66, -2.22, 0], [0, 0, -1.19]]}, {"site": "O3", "mean": -1.44, "tensor": [[-1.57, -0.06, 0.7], [0, -0.98, 0.12], [0.64, 0.16, -1.76]]}], "infrared_active_frequencies_cm-1": [138, 154, 184, 192, 236, 249, 322, 334, 445, 477, 607, 621, 657, 1025, 1087, 1152, 1206], "permittivity_that_each_adds": null, "other_optical_frequencies_cm-1": [-67, 97, 106, 113, 127, 138, 155, 160, 163, 172, 179, 181, 191, 192, 215, 218, 220, 221, 253, 285, 291, 305, 319, 344, 357, 404, 462, 463, 463, 471, 487, 499, 603, 612, 616, 618, 623, 625, 666, 670, 684, 1025, 1038, 1041, 1087, 1137, 1144, 1147, 1184, 1185, 1205, 1245, 1259], "highest_polar_longitudinal_frequency_cm-1": 1295}, "structure": {"cell": {"a": 8.323, "c": 7.381}, "sites": [["Ca", "2b", 0, 0, 0], ["Mg", "4f", "1/3", "2/3", 0.0484], ["S", "6h", 0.3624, 0.033, 0.25], ["O", "6h", 0.0441, 0.203, 0.25], ["O", "6h", 0.1254, 0.5235, 0.25], ["O", "12i", 0.1442, 0.7052, 0.5854]], "relaxed_in": "r²SCAN", "starting_structure": "a calculated one from the Materials Project"}, "ground_state": {"method": "r²SCAN", "program": "dft", "energy_above_hull_meV_per_atom": 6, "magnetic_order": "none"}, "notes_on_the_results": {"notes": ["The static permittivity is too unsure to count as a result. A vibration at Γ is imaginary, at 67i cm⁻¹, so in r²SCAN the crystal would distort, unless zero-point motion or heat holds it. The ions' response holds only at a minimum. As calculated, the static permittivity would be 6.68 in the plane of a and b and 5.77 along c, with a mean of 6.38.", "The lowest optical vibration's kinetic energy is 53% O and 40% Ca, and the highest one's 56% O and 44% S.", "By site, the lowest vibration's kinetic energy is 40% Ca, 36% O3 and 17% O1.", "The structure's symmetry forbids piezoelectricity."]}, "run_times": {"this_property": ["r²SCAN DFPT Γ-point phonons, permittivity and Born charges with their ground state (36 atoms, 3×3×3 k-mesh, further k-points of its own for the field's response): 94 s on 16 vCPUs (AMD EPYC)."]}}